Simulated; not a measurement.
{"formula": "Tb3ReB7", "space_group": "Cmcm", "property": "plasma frequency and Fermi velocity", "method": {"name": "r²SCAN", "program": "Our DFT code and BoltzTraP2 26.3.1", "known_error": "In our tests on 28 metals, its plasma frequencies missed the measured ones by 13% in the median and were mostly too high, most of all in the magnets Fe and FeSn, at 1.7 and 2.6 times the measured."}, "notes": ["BoltzTraP2 interpolated the bands from 2541 irreducible k-points. The sums over the Fermi surface are at 300 K, without spin–orbit coupling. The plasma frequency is Drude's, unscreened. All electrons are taken to have one mean free path λ, which isn't calculated. Correlations that make electrons heavier are left out.", "The remaining notes are on the crystal's structure and ground state.", "Tb is calculated as trivalent, with its 4f electrons held in the core, so their moment and levels are left out. Its PAW file is pslibrary's, regenerated with an added f projector that was set by agreement with VASP.", "The ground state's values with spin–orbit coupling are our DFT code's without it, plus the changes that VASP finds in r²SCAN, since our DFT code can't add it with our PAW files that hold 4f electrons in the core."], "values": {"plasma_frequency_eV": 1.8, "rms_fermi_velocity_1e5_m_per_s": 2.09, "resistivity_times_mean_free_path_1e-16_ohm_m2": 36.2, "lowest_plasma_frequency_eV": 1.54, "highest_plasma_frequency_eV": 2.13, "resistivity_times_mean_free_path_along_best_axis_1e-16_ohm_m2": 27.5, "resistivity_times_mean_free_path_along_worst_axis_1e-16_ohm_m2": 47.8}, "structure": {"cell": {"a": 3.551, "b": 15.856, "c": 9.37}, "sites": [["Tb", "4c", 0, 0.2417, 0.25], ["Tb", "8f", 0, 0.1046, 0.5602], ["Re", "4c", 0, 0.0535, 0.25], ["B", "4c", 0, 0.4587, 0.25], ["B", "8f", 0, 0.2733, 0.5336], ["B", "8f", 0, 0.3684, 0.6509], ["B", "8f", 0, 0.4788, 0.5964]], "relaxed_in": "r²SCAN", "starting_structure": "a calculated one from the Materials Project"}, "ground_state": {"method": "r²SCAN", "program": "our DFT code", "energy_above_hull_meV_per_atom": 0, "magnetic_order_without_4f_moments": "none"}, "notes_on_the_results": {"notes": ["The plasma frequency is 2.13 eV along a, 1.68 along c and 1.54 along b, with a root mean square of 1.80. On their own k-mesh, these sums have 0.34 states per eV and atom at the Fermi level.", "The resistivity times λ is 27.5 × 10⁻¹⁶ Ω m² along a, 39.3 along c and 47.8 along b, with a harmonic mean of 36.2."]}, "run_times": {"this_property": ["Our DFT code, r²SCAN single point with band energies, 10 runs (22 atoms, 192 k-points): from 13 s (bands at 64 k-points) to 70 s (bands at 1,270 k-points) on 16 vCPUs (AMD EPYC), summing to 5.0 min.", "BoltzTraP2, band interpolation and Boltzmann transport, 5 runs (22 atoms, 4 bands): from 2 s (165 irreducible k-points) to 34 s (2,541 irreducible k-points) on 4 vCPUs (AMD EPYC), summing to 49 s.", "Together these used 83 vCPU-minutes."]}}